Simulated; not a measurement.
{"formula": "LaCo2AsN", "space_group": "Cmcm", "property": "orbital make-up of the electronic states", "method": {"name": "r²SCAN, with Löwdin's projections of the states", "program": "our DFT code", "known_error": "In our tests on 61 crystals, our DFT code and VASP agreed within 0.05 eV on a centre and 1 point on a share nine times in ten, but another choice of orbitals often changes a share by 10 to 60% of itself, and typically moves a centre by 0.1 eV, or by 0.3 for an early metal's d and 0.7 for a metal's p."}, "notes": ["Our DFT code projects the states on free atoms' orbitals, made orthogonal by Löwdin's method, and our own script averages over energy, so counts and shares are approximate.", "A shell's centre is the mean energy of the middle 80% of its filled states, over all its element's atoms, and its marks are the means around their 10% and 90% points. Its count includes its share of the bonds, so a formally empty shell has one too.", "What a shell has below the lowest energy that is counted, as in the 2s bands of N, O and F, is left out, so its count can be short.", "Energies are from the Fermi level, and states are counted down to −12 eV, or −17 for As 4s. A shell may have gaps between its marks, so its centre is a mean and needn't be a level. Weight in a distant band can pull a mark far out, and the centre too.", "Densities of states are of both spins, and are converged to about 5%, except beside narrow peaks and in dips. Those at the Fermi level are averaged over about 0.1 eV, so beside a steep edge they take in its tail.", "The rest of the states lies in shells that aren't named, such as most elements' outer s, or in no orbital, as between the atoms. Most metals' empty p shells aren't projected on, so their neighbours' counts and shares take in part of that weight.", "The d shell of La is wide enough to take in part of the neighbours' states, so its weight in the filled states and at the Fermi level can be too high.", "The f shell of La is empty in the free atom, so its count is mixed in from other states, and its weight in the filled states and at the Fermi level depends much on the projection.", "The remaining notes are on the crystal's structure and ground state.", "r²SCAN can give a metal moments that are too large, or that the real one lacks, and can choose the wrong order.", "r²SCAN puts the magnetic metals Cr, Fe and Co too low in energy beside many of their compounds, so this crystal's energy above the hull may be too high."], "structure": {"cell": {"a": 3.768, "b": 11.084, "c": 7.001}, "sites": [["La", "4c", 0, 0.4581, 0.25], ["Co", "8f", 0, 0.1671, 0.0522], ["As", "4c", 0, 0.7306, 0.25], ["N", "4a", 0, 0, 0]], "relaxed_in": "r²SCAN", "starting_structure": "a calculated one from the Materials Project"}, "values": {"filled_shells": {"La 5d": {"electrons_per_atom": 1.8, "centre_eV": -3.21, "lower_mark_eV": -5.9, "upper_mark_eV": -0.9}, "La 4f": {"electrons_per_atom": 0.3, "centre_eV": -2.15, "lower_mark_eV": -5.1, "upper_mark_eV": -0.3}, "Co 3d": {"electrons_per_atom": 7.7, "centre_eV": -2.35, "lower_mark_eV": -4.7, "upper_mark_eV": -0.7}, "As 4s": {"electrons_per_atom": 1.5, "centre_eV": -12.19, "lower_mark_eV": -12.9, "upper_mark_eV": -9.3}, "As 4p": {"electrons_per_atom": 3.7, "centre_eV": -4.5, "lower_mark_eV": -6.4, "upper_mark_eV": -1.9}, "N 2p": {"electrons_per_atom": 4.0, "centre_eV": -4.0, "lower_mark_eV": -5.8, "upper_mark_eV": -1.3}}, "states_at_the_fermi_level_per_eV_per_atom": 0.53, "mean_states_per_eV_per_atom_in_ranges_from_the_fermi_level": {"−1.5 to 0 eV": 0.88, "−0.3 to 0 eV": 0.56, "0 to 0.3 eV": 0.64, "0 to 1.5 eV": 0.65}, "shares_at_the_fermi_level_percent": {"Co 3d": 72, "N 2p": 7, "La 5d": 7, "As 4p": 7, "La 4f": 3, "As 4s": 1, "the rest": 4}, "states_at_the_fermi_level_per_eV_per_atom_of_its_element": {"La 5d": 0.18, "La 4f": 0.08, "Co 3d": 0.96, "As 4s": 0.016, "As 4p": 0.18, "N 2p": 0.19}}, "ground_state": {"method": "r²SCAN", "program": "our DFT code", "energy_above_hull_meV_per_atom": 19, "magnetic_order": "antiferromagnetic"}, "notes_on_the_results": {"notes": ["Within 1.5 eV of the Fermi level the density of states, per eV and atom and averaged over about 0.1 eV, is highest (1.33) at −1.35 eV. Within 1.5 eV of the Fermi level it is lowest (0.21) at the upper end of that range."]}, "run_times": {"this_property": ["Our DFT code, r²SCAN single point with density of states (10 atoms, 500 k-points, 3,240-point k-mesh for the density of states, spin-polarised): 2.6 min on 16 vCPUs (Intel Xeon)."]}}